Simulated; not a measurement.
{"formula": "Ca2PbSnS4", "space_group": "P2/m", "property": "refractive index and optical absorption", "method": {"name": "r²SCAN by independent particles, moved to HSE06's gap, without excitons, local fields, phonons or spin–orbit coupling", "program": "dft", "known_error": "In our tests on 54 crystals with direct gaps over 1.2 eV, it missed the refractive index measured below the gap by 3% on average, while Abbe numbers were about a quarter too high, and absorption near the edge was often only half the measured."}, "notes": ["If p, d or f levels of Pb form a band edge, spin–orbit coupling mixes them, which can brighten a weak or forbidden transition, though not one that parity forbids, and can shrink the spread between polarisations.", "The onsets share the error of HSE06's gap. In our tests on 56 compounds of Tl, Pb or Bi, HSE06 without spin–orbit coupling missed the measured gap by 0.5 eV on average, and was usually too wide.", "Coordinates of k are in the reciprocal axes of the conventional cell.", "The remaining notes are on the crystal's structure and ground state.", "Without spin–orbit coupling, the gap in r²SCAN of a compound of Pb, Bi or Po can be far wider than the real one, as it is in PbTe and Bi₂Te₃.", "With spin–orbit coupling a gap in r²SCAN is usually too narrow, so it needn't be nearer the real one than the gap without."], "caution": "Some of these results are doubtful; see the notes after them.", "values": {"refractive_index_at_long_wavelengths": 2.72, "electronic_permittivity": 7.37, "refractive_index_at_589_nm": 2.98, "refractive_index_at_589_nm_by_polarisation": {"along a": 2.96, "along b": 2.96, "perpendicular to the ab plane": 3.02}, "birefringence_at_long_wavelengths": 0.032, "birefringence_at_589_nm": 0.065, "abbe_number": null, "onset_of_direct_absorption_at_1_per_μm_eV": 2.55, "onset_above_band_gap_eV": 0.51, "onset_of_direct_absorption_at_10_per_μm_eV": 3.27, "direct_absorption_at_589_nm_per_μm": 0.24, "efficiency_of_an_ideal_solar_cell_0.5_μm_thick_by_direct_absorption_percent": 12.6}, "structure": {"cell": {"a": 7.094, "b": 4.097, "c": 7.186, "beta": 109.22}, "sites": [["Ca", "1a", 0, 0, 0], ["Ca", "1e", 0.5, 0.5, 0], ["Pb", "1f", 0, 0.5, 0.5], ["Sn", "1g", 0.5, 0, 0.5], ["S", "2m", 0.2576, 0, 0.7644], ["S", "2n", 0.2487, 0.5, 0.2377]], "relaxed_in": "r²SCAN", "starting_structure": "a calculated one from the Alexandria database"}, "ground_state": {"method": "r²SCAN", "program": "dft", "energy_above_hull_meV_per_atom": 59, "magnetic_order": "none"}, "notes_on_the_results": {"notes": ["Every transition is moved up by 0.26 eV, which makes the least direct gap 2.04 eV, as in HSE06. That is also its band gap.", "The transition across r²SCAN's least direct gap, at the zone-boundary point k = (0, 0, 0.5), is weak: its Kane energy 2|p|²/m is 0.93 eV, as a mean over polarisations. The first transition at that point whose mean Kane energy is 1 eV or more lies 1.14 eV higher.", "Direct absorption that is under 1 per μm, but can still matter in a thick piece, begins at the least direct gap of 2.04 eV.", "Some polarisation reaches 1 per μm at 2.18 eV, and at 2.73 eV all of them do, a spread of 0.55 eV. The first polarisation lies perpendicular to the ab plane and the last along b, 90° apart.", "Up to 9 eV, the mean ε₂, smoothed by 0.1 eV, has a peak of 18 at 4.9 eV.", "Light of 589 nm lies above the direct gap, so the index there is the real part of a complex one, which we haven't tested and which can change fast with the wavelength. The mean index rises by 0.2333 from 656 to 486 nm, for an Abbe number of 8.5, which doesn't count, since the crystal absorbs at or near those wavelengths.", "Sunlight (AM1.5G) offers 13.8 mA/cm² above the band gap of 2.04 eV, of which a film 500 nm thick on a mirror, with no reflection at its front, absorbs 7.9. With only the radiative loss of a perfect absorber with that gap, a film's efficiency would be 12.6%.", "Spin–orbit coupling, which is left out, narrows the least direct gap by 0.23 eV, and may move the onsets by as much. The absorption at 589 nm could then be much stronger."]}, "run_times": {"this_property": ["HSE06 single point with band energies (8 atoms, 54 k-points, bands at 4 k-points): 18 s on 16 vCPUs (Intel Xeon).", "r²SCAN single point with independent-particle optics (8 atoms, 96 k-points, 48-point k-mesh for the optics, 83 bands, k·p interpolation between the k-points): 95 s on 4 vCPUs (Intel Xeon).", "r²SCAN single point with independent-particle optics (8 atoms, 96 k-points, 1 k-point for the optics, 25 empty bands): 22 s on 4 vCPUs (Intel Xeon).", "Together these used 13 vCPU-minutes."]}}